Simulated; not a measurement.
{"formula": "ScAgGe", "space_group": "P-62m", "property": "shifts of the vibrations at Γ with pressure", "method": {"name": "harmonic modes at Γ, from force constants by perturbation theory in r²SCAN, in cells with 2% less and more volume, with the shape and atoms relaxed", "program": "The DFT code, with our own scripts for the modes and their slopes", "known_error": "In our only test on a metal, Sb, the slope was nearly twice the measured one, while in 14 insulators without moments, half of 62 measured slopes, all under 10 cm⁻¹ per GPa, were met within 0.4."}, "notes": ["A Grüneisen parameter is −d ln ν/d ln V, and a slope is that times the frequency over the bulk modulus, both at zero pressure and 0 K.", "In our tests, two codes' Grüneisen parameters differed by up to 0.15 for lines above 170 cm⁻¹, and mostly by up to 0.4 for those from 90 to 150, and none under 90 was compared. For a line near 90 cm⁻¹ that pressure softens fast, they were −5.9 and −4.4.", "In our tests on 20 non-magnetic metals in r²SCAN, 1.5 times the k-points along each axis changed the highest line's Grüneisen parameter by 3% or less in 18, and by 10 and 14% in the other two.", "The k-points can move a metal's low modes far: in our tests a denser mesh raised one by half in one metal, and made a large imaginary one real in another."], "caution": "Some of these results are doubtful; see the notes after them.", "structure": {"cell": {"a": 6.886, "c": 4.027}, "sites": [["Sc", "3f", 0.4163, 0, 0], ["Ag", "3g", 0.746, 0, 0.5], ["Ge", "1a", 0, 0, 0], ["Ge", "2d", "1/3", "2/3", 0.5]], "relaxed_in": "r²SCAN", "starting_structure": "a calculated one from the Materials Project"}, "values": {"highest_mode_slope_cm-1_per_GPa": 3.3, "highest_mode_gruneisen_parameter": 1.43, "least_gruneisen_parameter_of_modes_from_50_cm-1": 1.43, "modes": [{"frequency_cm-1": 86, "symmetry": "A2″", "allowed_in": "infrared", "gruneisen_parameter": 1.8, "slope_cm-1_per_GPa": 1.5, "kinetic_energy_and_motion": "Ge 51%, Ag 35%"}, {"frequency_cm-1": 89, "symmetry": "E′", "allowed_in": "Raman and infrared", "gruneisen_parameter": 1.9, "slope_cm-1_per_GPa": 1.7, "kinetic_energy_and_motion": "Ag 75%, Ge 25%"}, {"frequency_cm-1": 91, "symmetry": "E″", "allowed_in": "Raman", "gruneisen_parameter": 2.5, "slope_cm-1_per_GPa": 2.2, "kinetic_energy_and_motion": "Ag 99%"}, {"frequency_cm-1": 110, "symmetry": "A2′", "allowed_in": "neither Raman nor infrared", "gruneisen_parameter": 1.9, "slope_cm-1_per_GPa": 2.1, "kinetic_energy_and_motion": "Ag 99%"}, {"frequency_cm-1": 137, "symmetry": "A1′", "allowed_in": "Raman", "gruneisen_parameter": 2.2, "slope_cm-1_per_GPa": 2.9, "kinetic_energy_and_motion": "Ag 72%, Sc 28%"}, {"frequency_cm-1": 140, "symmetry": "A1″", "allowed_in": "neither Raman nor infrared", "gruneisen_parameter": 1.8, "slope_cm-1_per_GPa": 2.5, "kinetic_energy_and_motion": "Ge 100%"}, {"frequency_cm-1": 152, "symmetry": "E′", "allowed_in": "Raman and infrared", "gruneisen_parameter": 1.6, "slope_cm-1_per_GPa": 2.4, "kinetic_energy_and_motion": "Sc 47%, Ge 38%"}, {"frequency_cm-1": 158, "symmetry": "E′", "allowed_in": "Raman and infrared", "gruneisen_parameter": 1.8, "slope_cm-1_per_GPa": 2.8, "kinetic_energy_and_motion": "Ge 45%, Ag 31%, Sc 24%; stretches Ag–Ge"}, {"frequency_cm-1": 182, "symmetry": "E″", "allowed_in": "Raman", "gruneisen_parameter": 2.29, "slope_cm-1_per_GPa": 4.1, "kinetic_energy_and_motion": "Sc 99%"}, {"frequency_cm-1": 183, "symmetry": "A1′", "allowed_in": "Raman", "gruneisen_parameter": 1.91, "slope_cm-1_per_GPa": 3.4, "kinetic_energy_and_motion": "Sc 72%, Ag 28%"}, {"frequency_cm-1": 198, "symmetry": "E′", "allowed_in": "Raman and infrared", "gruneisen_parameter": 1.87, "slope_cm-1_per_GPa": 3.6, "kinetic_energy_and_motion": "Sc 47%, Ge 45%; stretches Ag–Ge"}, {"frequency_cm-1": 203, "symmetry": "A2″", "allowed_in": "infrared", "gruneisen_parameter": 2.06, "slope_cm-1_per_GPa": 4.1, "kinetic_energy_and_motion": "Ge 82%; stretches Ag–Ge"}, {"frequency_cm-1": 215, "symmetry": "E′", "allowed_in": "Raman and infrared", "gruneisen_parameter": 1.73, "slope_cm-1_per_GPa": 3.6, "kinetic_energy_and_motion": "Ge 77%, Ag 17%; stretches Ag–Ge"}, {"frequency_cm-1": 219, "symmetry": "A2″", "allowed_in": "infrared", "gruneisen_parameter": 2.23, "slope_cm-1_per_GPa": 4.8, "kinetic_energy_and_motion": "Sc 60%, Ge 35%"}, {"frequency_cm-1": 224, "symmetry": "E′", "allowed_in": "Raman and infrared", "gruneisen_parameter": 2.11, "slope_cm-1_per_GPa": 4.6, "kinetic_energy_and_motion": "Sc 54%, Ge 38%"}, {"frequency_cm-1": 237, "symmetry": "A2′", "allowed_in": "neither Raman nor infrared", "gruneisen_parameter": 1.43, "slope_cm-1_per_GPa": 3.3, "kinetic_energy_and_motion": "Sc 99%"}], "bulk_modulus_GPa": 102, "percent_change_of_axes_for_1_percent_of_volume": {"a": 0.33, "c": 0.33}}, "ground_state": {"method": "r²SCAN", "program": "dft", "energy_above_hull_meV_per_atom": 0, "magnetic_order": "none"}, "notes_on_the_results": {"notes": ["If it's really a metal, free electrons largely hide the infrared lines.", "A separate calculation of its harmonic spectrum, by frozen waves, found no imaginary mode at its own wavevectors."]}, "run_times": {"this_property": ["r²SCAN relaxation in a fixed cell, 5 runs (9 atoms, 588 k-points): from 12 s to 16 s (both of those: 3 steps) on 16 vCPUs (AMD EPYC), summing to 66 s.", "r²SCAN DFPT Γ-point phonons with their ground state, 3 runs (9 atoms, 588 k-points): 10 to 15 min each on 16 vCPUs (AMD EPYC), summing to 38 min.", "Together these used 10 vCPU-hours."]}}